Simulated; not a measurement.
{"formula": "CaMg5In6", "space_group": "Immm", "property": "relaxed structure and formation energy", "method": {"name": "r²SCAN", "program": "dft", "known_error": "On alloys and other crystals with few anions or none in our tests, it missed measured formation enthalpies by 0.05 eV per atom and volumes by 1.5% on average. Its competing phases and elements may have used any of our builds. Put on one zero, their energies agreed within 0.13 meV per atom in nine of ten, but about one magnetic run in fifty ended in another state."}, "notes": ["The hull is built from a list of measured and predicted phases of these elements, in the same method. Most of those were relaxed by a learned potential and then loosely by DFT, which in a few left the potential's cell as it was.", "The states at the Fermi level are averaged over about 0.1 eV.", "A label such as Mg1 counts that element's sites, in the structure's order.", "The formation energy is relative to fcc Ca, hcp Mg and tetragonal In.", "Our list of phases has no other structure of this formula, so none was compared."], "structure": {"cell": {"a": 4.6, "b": 8.738, "c": 14.071}, "sites": [["Ca", "2a", 0, 0, 0], ["Mg", "2d", 0.5, 0, 0.5], ["Mg", "4i", 0, 0, 0.3302], ["Mg", "4j", 0.5, 0, 0.1729], ["In", "4h", 0, 0.2409, 0.5], ["In", "8l", 0, 0.2528, 0.1699]], "relaxed_in": "r²SCAN", "before_relaxation": {"source": "a calculated one from the Alexandria database", "space_group": "C2/m", "cell": {"a": 9.752, "b": 14.312, "c": 4.688, "beta": 117.27}, "sites": [["Ca", "2a", 0, 0, 0], ["Mg", "2d", 0, 0.5, 0.5], ["Mg", "4g", 0, 0.3304, 0], ["Mg", "4h", 0, 0.1708, 0.5], ["In", "4i", 0.2613, 0, 0.7582], ["In", "8j", 0.2464, 0.3305, 0.7473]]}}, "values": {"formation_energy_eV_per_atom": -0.207, "energy_above_hull_meV_per_atom": 42, "cohesive_energy_eV_per_atom": 2.29, "band_gap_eV": 0.0, "states_at_fermi_level_per_eV_per_atom": 0.39, "unenhanced_sommerfeld_coefficient_mJ_per_K2_per_mol_of_atoms": 0.92, "density_g_per_cm3": 4.99, "volume_Å3_per_atom": 23.57, "magnetic_order": "none", "dimensions_of_bonding": 3, "is_polar": false, "nearest_neighbours_Å": {"Mg–In": 3.09, "Ca–In": 3.23}, "neighbours": {"Ca": "8 In (4 at 3.23 and 4 at 3.25 Å) and 4 Mg at 3.35 Å [cuboctahedron]", "Mg1": "8 In (4 at 3.12 and 4 at 3.22 Å) and 4 Mg at 3.32 Å [cuboctahedron]", "Mg2": "8 In (6 at 3.16 and 2 at 3.18 Å) and 4 Mg (2 at 3.19 and 2 at 3.32 Å) [cuboctahedron]", "Mg3": "8 In (2 at 3.09, 4 at 3.19 and 2 at 3.32 Å), 2 Mg at 3.19 Å and 2 Ca at 3.35 Å [cuboctahedron]", "In1": "6 Mg (2 at 3.12, 2 at 3.18 and 2 at 3.32 Å), 2 Ca at 3.23 Å and 4 In at 3.32 Å [cuboctahedron]", "In2": "7 Mg at 3.09 to 3.22 Å, 4 In (2 at 3.22 and 2 at 3.32 Å) and 1 Ca at 3.25 Å [cuboctahedron]"}, "lowest_mixture_of_other_formulas": [{"formula": "MgIn", "space_group": "P4/mmm", "share_of_atoms": 0.5, "formation_energy_eV_per_atom": -0.136, "structure_is_from": "the Materials Project"}, {"formula": "CaIn2", "space_group": "P6_3/mmc", "share_of_atoms": 0.25, "formation_energy_eV_per_atom": -0.594, "structure_is_from": "the Materials Project"}, {"formula": "Mg2In", "space_group": "P-62m", "share_of_atoms": 0.25, "formation_energy_eV_per_atom": -0.13, "structure_is_from": "the Materials Project"}], "energy_above_that_mixture_meV_per_atom": 42}, "notes_on_the_results": {"notes": ["DFT reaches this structure both by itself and after a learned potential has taken the relaxation's first steps. No distortion of lower symmetry was looked for, except any that an order of spins or orbitals brings, so the crystal may be unstable against one.", "The crystal's relaxation began in space group C2/m with 12 atoms in the primitive cell, and ended within 0.03 Å of the higher symmetry of space group Immm.", "The relaxed crystal is itself among the listed phases, one from Alexandria.", "No moments survive from a start with parallel spins."]}, "run_times": {"relaxation_and_ground_state": ["The learned potential PET-MAD, first guess at the structure, which DFT may not use (12 atoms): 13 s on 4 vCPUs (AMD EPYC).", "r²SCAN single point, 3 runs (12 atoms): from 15 s (128 k-points, light settings) to 29 s (45 k-points, spin-polarised) on 4 vCPUs (AMD EPYC), summing to 69 s.", "r²SCAN single point (12 atoms, 128 k-points, spin-polarised, light settings): 12 s on 16 vCPUs (AMD EPYC).", "r²SCAN relaxation, 4 runs (12 atoms): from 8 s (54 k-points, 4 steps) to 24 s (135 k-points, 9 steps) on 16 vCPUs (AMD EPYC), summing to 75 s.", "r²SCAN single point with band energies (12 atoms, 144 k-points, bands at 222 k-points): 27 s on 16 vCPUs (AMD EPYC).", "Together these used 36 vCPU-minutes."]}}